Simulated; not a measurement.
{"formula": "Rb3Sc2PuS6", "space_group": "C2/m", "property": "magnetic ground state among collinear orders", "method": {"name": "r²SCAN+rVV10", "program": "dft", "known_error": "On compounds of Ce, Yb and the actinides in our tests, it told rightly whether a magnet has a net moment or is an antiferromagnet in 29 of 41, and gave moments to 30 of 43 that have no magnetic order."}, "notes": ["The moments are spins alone, and a site's is that within a sphere whose radius is about 0.4 of its atom's shortest bond.", "The values with spin–orbit coupling rest on a further run, with no atom moved and the spins started along c. All the others leave it out. A small change in an actinide's spin doesn't show that the coupling matters little.", "A partly filled 5f shell has several states in r²SCAN, and a calculation can end in one that is up to 0.1 eV per atom above the lowest, with another gap and another ranking of the magnetic orders.", "The moments on plutonium are the spins alone, without the orbital moment, which opposes the spin and is usually as large or larger. The real moments on plutonium, and their order, may be quite different, or they may vanish. With five 5f electrons plutonium's real moment is about 1 μB at most, and with six it is zero, so a larger spin here doesn't mean a larger real moment.", "r²SCAN puts the filled 5f levels of plutonium too high and the empty ones too low, so the real gap may be much wider than r²SCAN's.", "With spin–orbit coupling a gap in r²SCAN+rVV10 is usually too narrow, so it needn't be nearer the real one than the gap without."], "caution": "Some of these results are doubtful; see the notes after them.", "values": {"magnetic_order": "ferromagnetic", "kind_of_order_is_decided_in_this_method": false, "net_moment_μB_per_formula_unit": 5.0, "magnetisation_T": 0.19, "site_moments_μB": {"Pu": 4.69}, "with_spin_orbit": {"sizes_of_spin_moments_μB": {"Pu": 4.51}, "net_spin_moment_μB_per_formula_unit": 4.85}, "without_it_on_the_same_k_points": {"sizes_of_spin_moments_μB": {"Pu": 4.69}, "net_spin_moment_μB_per_formula_unit": 5.0}, "list_of_orders": [{"order": "spins opposed in none of the Pu–Pu pairs at 6.81 Å, all at 6.84 Å and half at 7.90 Å", "energy_meV_per_magnetic_atom": -0.3}, {"order": "spins opposed in all of the Pu–Pu pairs at 6.81 Å, half at 6.84 Å and none at 7.90 Å", "energy_meV_per_magnetic_atom": -0.3}, {"order": "spins opposed in all of the Pu–Pu pairs at 6.81 Å, half at 6.84 Å and all at 7.90 Å", "energy_meV_per_magnetic_atom": -0.3}, {"order": "spins opposed in none of the Pu–Pu pairs at 6.81 Å, none at 6.84 Å and all at 7.90 Å", "energy_meV_per_magnetic_atom": 0.0}, {"order": "parallel spins", "energy_meV_per_magnetic_atom": 0}]}, "structure": {"cell": {"a": 6.813, "b": 11.86, "c": 7.898, "beta": 106.84}, "sites": [["Rb", "2a", 0, 0, 0], ["Rb", "4g", 0, 0.3366, 0], ["Sc", "4h", 0, 0.167, 0.5], ["Pu", "2d", 0, 0.5, 0.5], ["S", "4i", 0.2118, 0, 0.6868], ["S", "8j", 0.2376, 0.3243, 0.688]], "relaxed_in": "r²SCAN+rVV10", "starting_structure": "a calculated one from the Alexandria database"}, "ground_state": {"method": "r²SCAN+rVV10", "program": "dft", "energy_above_hull_meV_per_atom": 12}, "notes_on_the_results": {"notes": ["By their coarse meshes of k-points, the list's energies can be several meV off.", "The magnetic order is undecided, since the lowest states are too close to rank with confidence. One of them has opposed spins and no net moment, and the values are for another.", "No state is clearly lower than this one, of those found from seven collinear starts. The list's distances and energies, per Pu, are from rougher runs with fewer k-points, on the structure relaxed from parallel spins. With the two compared states relaxed and with the full k-points, the lowest of them lies 0.3 meV per Pu below this state, which is too little to count. The gap depends on the order: in r²SCAN+rVV10 and on the same k-points, another state, with opposed spins and no net moment, has a gap that is 0.06 eV wider. The list leaves out further states, from +3.5 up."]}}